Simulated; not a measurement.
{"formula": "Sr3Ga8Al3", "space_group": "Immm", "property": "Bader charges", "method": {"name": "r²SCAN, with Bader's analysis of the density", "program": "our DFT code", "known_error": "In our tests on over 100 crystals, our DFT code's and VASP's mean charges of an element differed by 0.01 e in the median, and by about 0.3 e at most, in perchlorates, where our DFT code's match a calculation with all the electrons."}, "notes": ["Sites are numbered by element in the order of the structure's list, and are given only where an element's atoms differ by 0.05 e or more.", "A Bader charge is not an oxidation state: in a salt it's usually smaller, and in an alloy it also counts how the atoms share the space.", "Our own script averages the atoms' charges, and gives any maximum of the density on a bond between two like atoms of a non-metal or metalloid to those atoms.", "Electrons between the atoms, as in an electride, count as an atom's unless the density has a maximum there."], "values": {"mean_charges_e": {"Sr": 1.3, "Ga": -0.61, "Al": 0.33}, "charges_of_unlike_sites_e": {"Ga1": -0.56, "Ga2": -0.66, "Al1": 0.22, "Al2": 0.38}, "mean_basin_volumes_Å3": {"Sr": 18.4, "Ga": 22.7, "Al": 18.3}}, "structure": {"cell": {"a": 4.405, "b": 9.971, "c": 13.301}, "sites": [["Sr", "2a", 0, 0, 0], ["Sr", "4i", 0, 0, 0.3067], ["Ga", "8l", 0, 0.279, 0.1435], ["Ga", "8l", 0, 0.3667, 0.3401], ["Al", "2d", 0.5, 0, 0.5], ["Al", "4h", 0, 0.2083, 0.5]], "relaxed_in": "r²SCAN", "starting_structure": "a calculated one from the Alexandria database"}, "ground_state": {"method": "r²SCAN", "program": "our DFT code", "energy_above_hull_meV_per_atom": 95, "magnetic_order": "none"}, "run_times": {"this_property": ["Our DFT code, r²SCAN single point with Bader charges (14 atoms, 324 k-points): 13 s on 16 vCPUs (AMD EPYC)."]}}